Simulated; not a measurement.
{"formula": "CsSrNp2O7", "space_group": "C2/m", "property": "electric field gradients and quadrupole couplings", "method": {"name": "r²SCAN+U (U = 1 eV on Np)", "program": "our DFT code", "known_error": "In our tests on 74 crystals, none a known magnet or with a U, 83 quadrupole couplings lay typically 10% from the measured ones, but small ones can be far off, and in four salts with nearly degenerate d orbitals Fe's Mössbauer splittings were mostly 1.6 to 3 times too large."}, "notes": ["The gradients are for atoms at rest. Vzz is the tensor's principal value of largest size. A coupling is the size of eQVzz/h, for the isotope's tabulated quadrupole moment Q (Stone, IAEA, INDC(NDS)-0833, 2021). A site's number counts its element's sites in the structure's order.", "Spin–orbit coupling is left out, which can move the gradients at and beside Np. In our tests it moved some heavy elements' by next to nothing, and Bi's in Bi₂Se₃ by over half.", "The gradients are those of the magnetic state, whose order, uneven filling of the orbitals or slight distortion can give a site a gradient or an asymmetry that the structure's symmetry forbids. Where it makes a site's atoms differ, the largest is given. An NQR line leaves out the hyperfine field of that order, which would split it.", "The remaining notes are on the crystal's structure and ground state.", "The ground state's moments on neptunium are the spins alone, without the orbital moments that spin–orbit coupling brings. The real moments on neptunium, and their order, may be quite different, or they may vanish.", "With spin–orbit coupling a gap in r²SCAN+U is usually too narrow, so it needn't be nearer the real one than the gap without.", "r²SCAN+U can choose the wrong magnetic order, or give one to a crystal that really has none.", "With a U, an order of the f orbitals can distort a crystal far more than it really does."], "caution": "The crystal's structure or ground state is in some doubt; see the notes after the results.", "structure": {"cell": {"a": 22.588, "b": 6.027, "c": 6.046, "beta": 105.03}, "sites": [["Cs", "2a", 0, 0, 0], ["Cs", "2d", 0, 0.5, 0.5], ["Sr", "4i", 0.2492, 0, 0.2521], ["Np", "4i", 0.1519, 0, 0.6534], ["Np", "4i", 0.3453, 0, 0.8499], ["O", "4i", 0.067, 0, 0.6036], ["O", "4i", 0.2464, 0, 0.6859], ["O", "4i", 0.4304, 0, 0.9842], ["O", "8j", 0.1549, 0.2574, 0.3933], ["O", "8j", 0.1785, 0.2568, 0.9347]], "relaxed_in": "r²SCAN+U (U = 1 eV on Np)", "starting_structure": "a calculated one from the Alexandria database"}, "values": {"sites": {"Cs1": {"Vzz_1e21_V_per_m2": 6.26, "asymmetry": 0.76, "isotope": "133Cs", "quadrupole_coupling_size_MHz": 0.519, "highest_NQR_line_MHz": 0.104}, "Cs2": {"Vzz_1e21_V_per_m2": 7.2, "asymmetry": 0.8, "isotope": "133Cs", "quadrupole_coupling_size_MHz": 0.597, "highest_NQR_line_MHz": 0.119}, "Sr": {"Vzz_1e21_V_per_m2": -3.11, "asymmetry": 0.02, "isotope": "87Sr", "quadrupole_coupling_size_MHz": 22.9, "highest_NQR_line_MHz": 3.82}, "Np1": {"Vzz_1e21_V_per_m2": null}, "Np2": {"Vzz_1e21_V_per_m2": null}, "O1": {"Vzz_1e21_V_per_m2": 2.12, "asymmetry": 0.02, "Vzz_axis": "towards a neighbouring Np", "isotope": "17O", "quadrupole_coupling_size_MHz": 1.31, "highest_NQR_line_MHz": 0.393}, "O2": {"Vzz_1e21_V_per_m2": 4.75, "asymmetry": 0.1, "Vzz_axis": "towards a neighbouring Np", "isotope": "17O", "quadrupole_coupling_size_MHz": 2.94, "highest_NQR_line_MHz": 0.88}, "O3": {"Vzz_1e21_V_per_m2": 2.54, "asymmetry": 0.05, "Vzz_axis": "towards a neighbouring Np", "isotope": "17O", "quadrupole_coupling_size_MHz": 1.57, "highest_NQR_line_MHz": 0.471}, "O4": {"Vzz_1e21_V_per_m2": 1.79, "asymmetry": 0.79, "Vzz_axis": "towards a neighbouring Np", "isotope": "17O", "quadrupole_coupling_size_MHz": 1.11, "highest_NQR_line_MHz": 0.304}, "O5": {"Vzz_1e21_V_per_m2": 1.75, "asymmetry": 0.56, "Vzz_axis": "towards a neighbouring Np", "isotope": "17O", "quadrupole_coupling_size_MHz": 1.08, "highest_NQR_line_MHz": 0.307}}}, "ground_state": {"method": "r²SCAN+U", "program": "our DFT code", "energy_above_hull_meV_per_atom": 79, "magnetic_order": "antiferromagnetic"}, "repeats": [{"of": "a calculation of field gradients", "report": ["Where the record gives no value, any figure that this repeat has for it isn't a value either.", "Electric field gradients at O, by VASP in r²SCAN+U, for the crystal at rest. Vzz is the tensor's principal value of largest size, in 10²¹ V/m², and η its asymmetry. C_Q is the size of eQVzz/h, for ¹⁷O, which has spin 5/2 and Q = −25.6 mb. Every atom is held where it was in our DFT code's calculation of the field gradients.", "O1: Vzz = +2.08 towards a neighbouring Np and η = 0.02, so ¹⁷O has C_Q = 1.29 MHz and its highest NQR line at 0.386 MHz.", "O2: Vzz = +4.83 towards a neighbouring Np and η = 0.10, so ¹⁷O has C_Q = 2.99 MHz and its highest NQR line at 0.894 MHz.", "O3: Vzz = +2.47 towards a neighbouring Np and η = 0.05, so ¹⁷O has C_Q = 1.53 MHz and its highest NQR line at 0.458 MHz.", "O4: Vzz = +1.66 towards a neighbouring Np and η = 0.88, so ¹⁷O has C_Q = 1.03 MHz and its highest NQR line at 0.277 MHz.", "O5: Vzz = +1.65 towards a neighbouring Np and η = 0.62, so ¹⁷O has C_Q = 1.02 MHz and its highest NQR line at 0.287 MHz.", "Of these sites O2 counts, since its gradient is the largest.", "Vzz at other sites: Cs1 +6.39, Cs2 +7.35, Sr −3.30, Np1 +21.4, Np2 +32.3. Vzz at Np is unsure, since the f shell may be partly filled, and this calculation can't be relied on for which of its orbitals are filled.", "Spin–orbit coupling is left out, which can move the gradients at and beside Np.", "VASP can't search for the lowest filling of the f orbitals, so it was started from the one that our DFT code found, and kept that.", "In our tests in r²SCAN, gradients of over 10²¹ V/m² differed between the two codes by 2.5% in the median, and by 14% or more at one site in ten.", "The number of sites follows from the structure, which the repeat holds, so it isn't checked."], "run_times": {"this_calculation": ["Our DFT code, r²SCAN+U single point, 3 runs (22 atoms, spin-polarised): from 33 s (30 k-points) to 3.1 min (96 k-points) on 16 vCPUs, summing to 5.4 min.", "Our DFT code, r²SCAN+U single point, 2 runs (22 atoms, 15 k-points, spin-polarised, light settings): 91 s to 1.9 min each on 4 vCPUs (Intel Xeon).", "Our DFT code, r²SCAN+U search for the lowest filling of the orbitals, 2 runs (22 atoms, 9 k-points, spin-polarised, light settings): 82 s to 2.0 min each on 4 vCPUs (Intel Xeon)."]}}], "notes_on_the_results": {"notes": ["In 10²¹ V/m², Vzz comes out as +26.7 (asymmetry 0.28) at Np1 and +31.1 (asymmetry 0.18) at Np2. That isn't given as a value, since the f shell may be partly filled, and this calculation can't be relied on for which of its orbitals are filled.", "By Löwdin's projections, O1's p orbital along the axis of Vzz holds 1.45 electrons, and the two across it 1.58 each on average; O2's p orbital along the axis of Vzz holds 1.47 electrons, and the two across it 1.65 each on average; O3's p orbital along the axis of Vzz holds 1.45 electrons, and the two across it 1.58 each on average. These counts move charge from anions to cations, so they compare only between sites with like neighbours, and to about 0.03 electron. In our tests an imbalance of under 0.2 electron followed the gradient poorly.", "The remaining notes are on the crystal's structure and ground state.", "The crystal's relaxation began in space group P4/mmm with 11 atoms in the primitive cell, and didn't keep that symmetry.", "The electrons with a U may settle in several states, and this is the lowest that a search found in this cell."]}, "run_times": {"this_property": ["Our DFT code, r²SCAN+U single point with electric field gradients (22 atoms, 96 k-points, spin-polarised): 2.9 min on 16 vCPUs (Intel Xeon).", "Our DFT code, r²SCAN+U single point (22 atoms, 96 k-points, spin-polarised): 85 s on 16 vCPUs (AMD EPYC).", "Together these used 69 vCPU-minutes."]}}